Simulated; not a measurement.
{"material": "amorphous SiO₂/largely crystalline HfO₂ with an oxide layer of 75% Be and 25% Sr", "family": "dipole layers between amorphous silica and largely crystalline hafnia", "design": {"dopant": "Be", "codopant": "Sr", "share": 25}, "added_cations_1e14_per_cm2": {"Be": 5.44, "Sr": 1.81}, "method": "Learned potentials made this structure. NEP89 quenched the two films, and PET-MAD relaxed them, and then, with every mass set to 25 u, melted the middle of the stack at 5000 K, held it at 3200 K for 4.5 ps, cooled it to 1400 K in 9 ps and then to 100 K, and relaxed it. r²SCAN at 500 eV (PAW, Γ point, dipole correction) then relaxed it for up to 12 steps, towards 0.12 eV/Å. Atoms tagged 0 stayed where the potentials put them, and those tagged 2 moved as one body. The undoped stacks' and crystalline oxides' values were calculated beforehand in the DFT code, with the same PAW files. A threshold shift is the vacuum step of a blank, which is the same stack with a layer of HfO₂, less this stack's.", "check_against_measurements": "This method missed its check: for six elements, differences between mean shifts were 0.32 V off, where 0.25 was allowed and predicting no change gives 0.44. That supports a large change's direction, and not its size. The other quantities are unchecked. No measured shift was compared for Be. Measured with Sr alone, in other stacks: the most negative of five caps of unknown dose (Kirsch et al., Applied Physics Letters, 2008), whose shifts were 0.25 to 0.6 V in size (Sivasubramani et al., VLSI Symposium 2007).", "limits": "There is no silicon channel, gate metal or fixed charge, and the layer was put at the interface by hand. The potentials have no explicit long-range electrostatics. PET-MAD's energies favour large dipoles more than r²SCAN's do, so it probably exaggerates differences between layers. The slab's free faces can set its gap. The melt's height is fixed by an assumed volume for each oxide, which the added thickness mostly repeats.", "note": "This is one small glass. Its step scatters from glass to glass by 0.6 to 1.2 V, depending on the layer, so only the mean of many is a prediction. A state's shares are as the DFT code divides it among the atoms, and another division would give other shares.", "zero_of_the_shifts": "The blank only adds HfO₂ to HfO₂, which should shift nothing, yet its vacuum step lies 0.26 ± 0.05 V from that of the stack with no layer, for an unknown cause. So the zero of these shifts is unsure by about that much, and those from the blank were mostly more negative than the measured ones.", "threshold_shift_of_all_cells_V": {"mean": -0.321, "standard_error": 0.072, "cells": 128, "mean_from_the_stack_with_no_layer": -0.056}, "r2SCAN": {"vacuum_step_hafnia_less_silica_eV": -0.925, "slab_gap_eV": 4.447, "highest_filled_state_shares": {"O": 0.95, "Si": 0.0, "Hf": 0.05, "Be": 0.0, "Sr": 0.0}, "lowest_empty_state_shares": {"O": 0.39, "Si": 0.0, "Hf": 0.6, "Be": 0.0, "Sr": 0.0}, "threshold_shift_V": -0.366, "largest_force_left_eV_per_angstrom": 0.102, "dopants": {"Be": {"effective_coordination_number": 3.27, "oxygen_bond_angstrom": 1.579, "share_of_its_oxygens_on_Si": 0.32, "share_of_its_oxygens_on_Hf": 0.79}, "Sr": {"effective_coordination_number": 6.39, "oxygen_bond_angstrom": 2.597, "share_of_its_oxygens_on_Si": 0.5, "share_of_its_oxygens_on_Hf": 0.67}}, "Si_O_Si_bridges": 43, "oxygens_on_one_Si": 10, "O_O_bonds": 0}, "structure_from_the_learned_potentials": {"cell_angstrom": [10.5, 10.5, 28.0], "elements": "O Si O Si O O O Si Si Si Si O O O O O O O Si O O O O O O O O Si Si O O O Si Si Si Si O O O O O Si O Si Si O O Si O O O Si Si Si O O Si O O O O O O O O O O Si Si O O Si O O O Hf Hf O O O O Hf Hf O O Hf O O O Hf Hf O Hf O O O O O O Hf Hf Hf O Hf Hf O O O O O O O O O Hf Hf Hf O O O O Hf Hf O O O Hf O O Hf O Hf Hf O Hf O O O O Hf O O O O O Be O Sr Be O Sr Be Be Be O O O O Be O", "tags": "0001110010001000011100110010001011000011000011100001111111001111101111101221112211222212211111211122221112111111111222212222221111212121221222221111111111111111", "positions_angstrom": [[5.39, 8.342, 5.875], [2.246, 3.444, 5.959], [2.34, 6.485, 7.943], [2.306, 8.655, 11.588], [7.287, 7.212, 9.435], [5.71, 10.343, 12.521], [1.194, 2.421, 5.241], [0.856, 8.887, 6.457], [7.638, 5.626, 9.736], [4.861, 2.137, 6.573], [2.404, 6.354, 6.314], [0.125, 1.775, 7.566], [9.943, 0.385, 10.278], [1.341, 10.381, 6.02], [5.27, 7.155, 8.19], [6.27, 3.005, 6.585], [5.158, 4.375, 8.434], [5.395, 2.504, 10.456], [0.872, 0.844, 10.856], [7.334, 8.241, 12.205], [3.773, 2.955, 5.666], [7.704, 4.504, 8.469], [0.727, 3.098, 14.278], [3.276, 3.966, 10.112], [3.962, 6.274, 5.945], [1.108, 8.76, 8.055], [2.52, 7.865, 10.194], [6.443, 4.4, 7.438], [5.823, 9.786, 6.488], [7.312, 9.922, 5.9], [7.936, 2.089, 10.107], [1.628, 7.661, 5.719], [7.726, 7.441, 13.564], [6.896, 4.404, 13.748], [0.986, 2.712, 8.546], [5.941, 8.342, 9.046], [6.418, 5.698, 6.446], [5.719, 9.681, 8.117], [1.873, 10.122, 11.15], [1.246, 7.858, 12.537], [4.353, 1.982, 8.124], [0.433, 1.247, 6.063], [5.031, 0.62, 6.015], [8.786, 10.09, 6.452], [1.717, 2.229, 13.362], [5.364, 8.697, 10.494], [3.582, 8.65, 12.644], [1.553, 7.498, 8.956], [9.752, 8.802, 6.189], [9.444, 0.815, 5.6], [1.853, 4.984, 5.624], [2.671, 4.485, 11.552], [0.042, 5.211, 10.135], [6.476, 9.39, 11.482], [0.682, 1.53, 12.3], [2.73, 3.198, 12.537], [6.84, 3.086, 10.923], [9.019, 5.435, 10.593], [0.121, 3.906, 9.193], [8.699, 10.322, 8.068], [7.45, 10.087, 10.383], [6.674, 4.707, 10.683], [7.454, 5.849, 13.315], [0.292, 6.655, 9.45], [1.574, 1.8, 9.751], [2.088, 3.343, 7.558], [1.101, 4.943, 11.326], [8.483, 0.552, 9.606], [4.464, 3.184, 9.289], [7.687, 3.777, 15.012], [6.98, 3.153, 12.588], [5.295, 6.881, 6.588], [3.176, 9.342, 17.588], [7.757, 0.397, 22.755], [7.429, 9.147, 20.941], [4.92, 5.479, 18.607], [7.301, 0.592, 17.327], [9.593, 4.851, 16.611], [10.198, 0.402, 22.704], [4.9, 9.153, 20.745], [1.069, 6.118, 14.324], [2.288, 7.519, 16.974], [1.066, 3.897, 21.23], [2.506, 3.896, 22.757], [4.947, 7.402, 22.703], [8.903, 5.647, 22.33], [6.1, 3.832, 19.101], [7.757, 3.897, 22.759], [2.18, 2.147, 20.942], [0.203, 1.656, 17.733], [2.874, 6.978, 13.843], [1.049, 7.353, 19.117], [7.63, 3.968, 17.031], [1.406, 3.09, 16.924], [2.507, 0.396, 22.756], [5.356, 4.503, 14.258], [8.763, 2.298, 17.513], [0.849, 0.33, 19.084], [7.429, 2.148, 20.943], [3.651, 5.646, 22.331], [3.652, 9.146, 22.33], [6.316, 3.898, 21.232], [0.888, 0.524, 16.256], [10.228, 5.752, 18.548], [2.862, 0.058, 15.868], [2.179, 9.147, 20.942], [3.823, 7.125, 18.336], [7.303, 0.237, 15.398], [0.383, 8.21, 16.87], [8.161, 5.323, 18.455], [5.835, 5.217, 16.806], [3.758, 1.372, 17.085], [4.723, 9.94, 14.86], [8.959, 7.562, 18.806], [4.789, 2.269, 18.52], [1.066, 0.397, 21.231], [8.903, 2.148, 22.332], [10.198, 3.902, 22.701], [10.152, 2.154, 20.746], [6.14, 9.3, 17.08], [7.758, 7.397, 22.756], [1.067, 7.397, 21.228], [8.902, 9.147, 22.331], [2.507, 7.396, 22.754], [10.151, 9.156, 20.745], [10.15, 5.656, 20.745], [4.906, 8.928, 18.55], [1.557, 5.58, 17.232], [5.888, 0.446, 19.013], [10.316, 9.012, 18.631], [2.179, 5.646, 20.942], [0.711, 4.522, 15.614], [6.316, 7.397, 21.23], [0.774, 4.05, 19.118], [6.316, 0.396, 21.23], [6.948, 8.113, 14.786], [7.429, 5.646, 20.944], [10.198, 7.402, 22.701], [6.245, 7.262, 19.076], [3.652, 2.146, 22.332], [4.902, 2.153, 20.748], [4.947, 3.901, 22.703], [4.948, 0.399, 22.702], [4.9, 5.656, 20.747], [6.213, 2.334, 17.021], [4.596, 9.66, 13.348], [2.383, 8.549, 15.19], [9.636, 9.591, 15.237], [7.697, 6.759, 18.75], [9.111, 10.292, 17.641], [5.585, 1.776, 14.387], [1.971, 4.109, 18.045], [6.24, 9.389, 15.428], [4.967, 5.348, 15.506], [2.693, 1.195, 14.145], [3.533, 3.985, 18.45], [3.681, 6.257, 15.524], [9.34, 7.61, 13.764], [0.203, 7.091, 13.411], [3.336, 5.732, 12.333]]}, "structure_after_r2SCAN": {"cell_angstrom": [10.5, 10.5, 28.0], "elements": "O Si O Si O O O Si Si Si Si O O O O O O O Si O O O O O O O O Si Si O O O Si Si Si Si O O O O O Si O Si Si O O Si O O O Si Si Si O O Si O O O O O O O O O O Si Si O O Si O O O Hf Hf O O O O Hf Hf O O Hf O O O Hf Hf O Hf O O O O O O Hf Hf Hf O Hf Hf O O O O O O O O O Hf Hf Hf O O O O Hf Hf O O O Hf O O Hf O Hf Hf O Hf O O O O Hf O O O O O Be O Sr Be O Sr Be Be Be O O O O Be O", "tags": "0001110010001000011100110010001011000011000011100001111111001111101111101221112211222212211111211122221112111111111222212222221111212121221222221111111111111111", "positions_angstrom": [[5.39, 8.342, 5.875], [2.246, 3.444, 5.959], [2.34, 6.485, 7.943], [2.327, 8.573, 11.57], [7.281, 7.189, 9.438], [5.759, 10.241, 12.533], [1.194, 2.421, 5.241], [0.856, 8.887, 6.457], [7.638, 5.606, 9.748], [4.861, 2.137, 6.573], [2.404, 6.354, 6.314], [0.125, 1.775, 7.566], [9.957, 0.338, 10.266], [1.341, 10.381, 6.02], [5.27, 7.155, 8.19], [6.27, 3.005, 6.585], [5.158, 4.375, 8.434], [5.39, 2.479, 10.426], [0.904, 0.766, 10.812], [7.328, 8.093, 12.164], [3.773, 2.955, 5.666], [7.704, 4.504, 8.469], [0.781, 2.945, 14.223], [3.251, 3.925, 10.072], [3.962, 6.274, 5.945], [1.108, 8.76, 8.055], [2.56, 7.796, 10.173], [6.443, 4.4, 7.438], [5.823, 9.786, 6.488], [7.312, 9.922, 5.9], [7.926, 2.032, 10.055], [1.628, 7.661, 5.719], [7.748, 7.26, 13.5], [6.901, 4.233, 13.708], [0.986, 2.712, 8.546], [5.941, 8.342, 9.046], [6.418, 5.698, 6.446], [5.719, 9.681, 8.117], [1.896, 10.028, 11.074], [1.264, 7.761, 12.501], [4.353, 1.982, 8.124], [0.433, 1.247, 6.063], [5.031, 0.62, 6.015], [8.786, 10.09, 6.452], [1.787, 2.091, 13.318], [5.365, 8.677, 10.492], [3.6, 8.557, 12.618], [1.553, 7.498, 8.956], [9.752, 8.802, 6.189], [9.444, 0.815, 5.6], [1.853, 4.984, 5.624], [2.674, 4.404, 11.532], [0.049, 5.2, 10.149], [6.514, 9.298, 11.481], [0.737, 1.399, 12.275], [2.758, 3.092, 12.481], [6.846, 3.027, 10.885], [9.024, 5.424, 10.597], [0.121, 3.906, 9.193], [8.699, 10.322, 8.068], [7.497, 10.012, 10.4], [6.691, 4.654, 10.683], [7.465, 5.672, 13.271], [0.303, 6.647, 9.467], [1.574, 1.77, 9.731], [2.088, 3.343, 7.558], [1.106, 4.892, 11.333], [8.495, 0.504, 9.607], [4.463, 3.174, 9.277], [7.677, 3.55, 14.952], [7.002, 3.016, 12.532], [5.295, 6.881, 6.588], [3.224, 9.104, 17.513], [7.763, 0.121, 22.679], [7.435, 8.871, 20.866], [4.908, 5.219, 18.54], [7.319, 0.353, 17.275], [9.586, 4.644, 16.523], [10.204, 0.126, 22.628], [4.907, 8.878, 20.67], [1.102, 5.959, 14.26], [2.303, 7.298, 16.936], [1.073, 3.621, 21.155], [2.512, 3.62, 22.681], [4.954, 7.126, 22.628], [8.909, 5.372, 22.255], [6.107, 3.576, 19.024], [7.763, 3.621, 22.684], [2.186, 1.871, 20.867], [0.211, 1.417, 17.667], [2.9, 6.844, 13.808], [1.064, 7.099, 19.037], [7.633, 3.723, 16.977], [1.393, 2.865, 16.839], [2.513, 0.12, 22.681], [5.357, 4.322, 14.199], [8.771, 2.055, 17.439], [0.872, 0.071, 18.998], [7.435, 1.873, 20.868], [3.658, 5.371, 22.256], [3.659, 8.87, 22.255], [6.323, 3.623, 21.156], [0.899, 0.308, 16.171], [10.24, 5.49, 18.49], [2.874, -0.151, 15.807], [2.185, 8.871, 20.866], [3.838, 6.874, 18.28], [7.336, 0.01, 15.353], [0.399, 7.982, 16.8], [8.19, 5.038, 18.423], [5.837, 4.971, 16.744], [3.752, 1.136, 17.042], [4.752, 9.743, 14.834], [8.966, 7.296, 18.729], [4.796, 2.014, 18.463], [1.072, 0.122, 21.156], [8.909, 1.872, 22.256], [10.204, 3.627, 22.625], [10.158, 1.878, 20.671], [6.173, 9.049, 17.016], [7.764, 7.121, 22.68], [1.073, 7.122, 21.153], [8.908, 8.871, 22.255], [2.513, 7.12, 22.679], [10.157, 8.881, 20.669], [10.157, 5.38, 20.67], [4.942, 8.666, 18.477], [1.588, 5.339, 17.18], [5.904, 0.184, 18.946], [10.312, 8.758, 18.561], [2.185, 5.37, 20.866], [0.722, 4.348, 15.561], [6.323, 7.122, 21.155], [0.782, 3.773, 19.038], [6.322, 0.121, 21.154], [6.972, 7.911, 14.731], [7.436, 5.371, 20.869], [10.204, 7.126, 22.626], [6.268, 6.981, 18.999], [3.658, 1.87, 22.257], [4.908, 1.877, 20.672], [4.953, 3.626, 22.628], [4.954, 0.123, 22.627], [4.907, 5.38, 20.671], [6.217, 2.083, 16.957], [4.625, 9.538, 13.319], [2.385, 8.364, 15.147], [9.651, 9.368, 15.177], [7.717, 6.475, 18.692], [9.129, 10.057, 17.582], [5.63, 1.602, 14.391], [1.976, 3.85, 17.96], [6.268, 9.176, 15.382], [4.972, 5.147, 15.454], [2.772, 1.052, 14.088], [3.534, 3.719, 18.376], [3.7, 6.072, 15.468], [9.361, 7.418, 13.67], [0.244, 6.927, 13.346], [3.394, 5.634, 12.278]]}, "run_times": ["melt and quench of 2 cells with the learned potential PET-MAD, 64 runs (160 atoms): 2,404 to 5,234 s each on 4 vCPUs (AMD EPYC, Intel Xeon).", "r²SCAN relaxation, 128 runs (160 atoms): 104 to 851 s each on 16 vCPUs (AMD EPYC, Intel Xeon).", "HSE06 single point, 4 runs (160 atoms): 372 to 573 s each on 16 vCPUs (AMD EPYC, Intel Xeon)."]}